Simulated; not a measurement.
{"formula": "GaAsO4", "space_group": "P3_121", "property": "surface energy and band edges", "of": {"face": "(1 0 -1 0)", "termination": "O, with half a plane of O at 1.28 Å, As (out of GaAs) at 1.51 Å, Ga (out of GaAs) at 1.94 Å, half a plane of O at 2.17 Å, O at 2.52 Å, O at 2.61 Å and O at 3.54 Å beneath it as cut"}, "method": {"name": "r²SCAN on a slab", "program": "dft"}, "notes": ["The cut isn't flat, but goes round some atoms.", "The cut breaks 7.0 Ga–O (1.84 Å) bonds per nm², for the two new faces together.", "The slab is bare and stoichiometric. A learned potential (PET-OMat) chose its cut and starting positions, from which r²SCAN relaxed it, with its middle held.", "The remaining notes are on the crystal's structure and ground state.", "The gap in r²SCAN is typically 20 to 30% too narrow, by our tests."], "caution": "Some of these results are doubtful; see the notes after them.", "values": {"surface_energy_J_per_m2": null, "ionisation_energy_eV": null, "electron_affinity_eV": null}, "structure": {"cell": {"a": 4.999, "c": 11.439}, "sites": [["Ga", "3a", 0.451, 0, "1/3"], ["As", "3b", 0.4491, 0, "5/6"], ["O", "6c", 0.0801, 0.6825, 0.2836], ["O", "6c", 0.1014, 0.7044, 0.7949]], "relaxed_in": "r²SCAN", "starting_structure": "a measured one from the Crystallography Open Database", "slab": {"atoms": 54, "thickness_A": 13.0, "surface_cell": {"a": 5.0, "b": 11.44, "gamma": 90.0}}}, "ground_state": {"method": "r²SCAN", "program": "dft", "energy_above_hull_meV_per_atom": 0, "magnetic_order": "none"}, "notes_on_the_results": {"notes": ["More than 3.5 Å below the face, neighbouring atoms move 1.1 Å against each other as the slab relaxes, so it may no longer be a piece of this crystal. So its figures are unreliable, and none is given as a value."], "on_the_method": {"known_error": "None applies, since it gives no value."}}, "run_times": {"this_property": ["The learned potential PET-OMat, first guess at the structure, which DFT may not use (18 atoms): 12 s on 4 vCPUs (Intel Xeon).", "The learned potential PET-OMat, screening and relaxations of candidate slabs, 4 runs: from 4.9 min (at most 128 atoms, 1 face) to 15 min (at most 128 atoms, 12 faces) on 16 vCPUs, summing to 31 min.", "r²SCAN relaxation in a fixed cell (54 atoms, 8 k-points, cell with vacuum, 5 steps): 96 s on 4 vCPUs (Intel Xeon 6975P-C).", "r²SCAN relaxation in a fixed cell, 4 runs (cell with vacuum): from 65 s (54 atoms, 8 k-points, 9 steps) to 3.4 min (180 atoms, 4 k-points, 6 steps) on 16 vCPUs (AMD EPYC), summing to 7.4 min.", "r²SCAN single point, 5 runs: from 26 s (18 atoms, 60 k-points) to 1.7 min (54 atoms, 10 k-points, cell with vacuum) on 4 vCPUs, summing to 4.0 min.", "r²SCAN single point, 7 runs: from 27 s (54 atoms, 10 k-points, cell with vacuum) to 25 min (180 atoms, 30 k-points, cell with vacuum) on 16 vCPUs (AMD EPYC), summing to 39 min.", "r²SCAN single point (108 atoms, 6 k-points, cell with vacuum): 5 s on one H100 GPU.", "r²SCAN single point with band energies, 2 runs (cell with vacuum): 2.3 min (90 atoms, 10 k-points, bands at 18 k-points) and 6.8 min (180 atoms, 6 k-points, bands at 14 k-points) on 16 vCPUs (AMD EPYC).", "r²SCAN single point with band energies (18 atoms, 36 k-points, bands at 1 k-point): 14 s on 4 vCPUs (AMD EPYC).", "HSE06 single point (18 atoms, 36 k-points): 32 s on 16 vCPUs (AMD EPYC).", "HSE06 single point, 2 runs (cell with vacuum): 11 min (54 atoms, 3 k-points) and 80 min (108 atoms, 2 k-points) on 16 vCPUs (AMD EPYC).", "Together these used 48 vCPU-hours and 5 s of an H100.", "These runs were for 3 cuts of its faces together."]}}